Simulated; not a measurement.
{"formula": "FeMo2Te4", "space_group": "P1", "property": "magnetic ground state among collinear orders", "method": {"name": "r²SCAN+rVV10", "program": "dft", "known_error": "On metals of V to Ni other than oxides and halides in our tests, it told rightly whether a magnet has a net moment or is an antiferromagnet in 82 of 96, made strong magnets' net moments 14% too large on average, and gave moments to 13 of 22 that have no magnetic order. Its competing phases and elements may have used any of our builds. Put on one zero, their energies agreed within 0.13 meV per atom in nine of ten, but about one magnetic run in fifty ended in another state."}, "notes": ["The moments are spins alone, and a site's is that within a sphere whose radius is about 0.4 of its atom's shortest bond.", "A label such as Fe1 counts that element's sites, in the structure's order.", "The values with spin–orbit coupling rest on a further run, with no atom moved and the spins started along c. All the others leave it out.", "The polarisation is averaged over about 0.1 eV.", "Moments that are too large can reverse the polarisation's sign, as they do in iron.", "In our tests, without rVV10, r²SCAN made most magnetic metals' net moments too large, a few by over half. A weak moment can be several times too large, and even a large one may not be real.", "r²SCAN puts the magnetic metals Cr, Fe and Co too low in energy beside many of their compounds, so this crystal's energy above the hull may be too high."], "caution": "Some of these results are doubtful; see the notes after them.", "values": {"magnetic_order": "ferrimagnetic", "kind_of_order_is_decided_in_this_method": false, "net_moment_μB_per_formula_unit": 0.03, "magnetisation_T": 0.002, "site_moments_μB": {"Fe1": 2.43, "Fe2": -2.34, "Mo1": 0.18, "Mo2": -0.06, "Mo3": 0.05, "Mo4": -0.23, "Te1": -0.04, "Te4": 0.05, "Te5": -0.03}, "spin_polarisation_at_fermi_level_percent": 14, "with_spin_orbit": {"sizes_of_spin_moments_μB": {"Fe": 2.4, "Mo": {"from": 0.05, "to": 0.22}}}, "without_it_on_the_same_k_points": {"sizes_of_spin_moments_μB": {"Fe": 2.38, "Mo": {"from": 0.05, "to": 0.23}}}, "list_of_orders": [{"order": "spins opposed in all of the Fe1–Fe2 pairs at 2.72 Å, none at 5.01 Å, all at 6.41 Å and all at 6.50 Å", "energy_meV_per_magnetic_atom": -54}, {"order": "spins opposed in all of the Fe1–Fe2 pairs at 2.72 Å, none at 5.01 Å, all at 6.41 Å and none at 6.50 Å", "energy_meV_per_magnetic_atom": -53}, {"order": "spins opposed in all of the Fe1–Fe2 pairs at 2.72 Å, all at 5.01 Å, all at 6.41 Å and none at 6.50 Å", "energy_meV_per_magnetic_atom": -46}, {"order": "the ground state's order (spins opposed in all of the Fe1–Fe2 pairs at 2.72 Å, all at 5.01 Å, all at 6.41 Å and all at 6.50 Å)", "energy_meV_per_magnetic_atom": -44}, {"order": "parallel spins on Fe1 and Fe2 with Mo2 and Mo3 opposed", "energy_meV_per_magnetic_atom": 0}]}, "structure": {"cell": {"a": 6.984, "b": 7.107, "c": 7.089, "alpha": 93.43, "beta": 93.23, "gamma": 94.93}, "sites": [["Fe", "1a", 0, 0, 0], ["Fe", "1a", 0.1313, 0.6833, 0.1706], ["Mo", "1a", 0.0852, 0.4893, 0.8265], ["Mo", "1a", 0.2969, 0.8231, 0.8721], ["Mo", "1a", 0.7921, 0.6556, 0.9585], ["Mo", "1a", 0.9586, 0.786, 0.6615], ["Te", "1a", 0.1704, 0.1245, 0.695], ["Te", "1a", 0.2797, 0.6218, 0.5264], ["Te", "1a", 0.3224, 0.0192, 0.2081], ["Te", "1a", 0.4217, 0.5052, 0.0409], ["Te", "1a", 0.6677, 0.9757, 0.7956], ["Te", "1a", 0.7399, 0.4441, 0.6206], ["Te", "1a", 0.8269, 0.8594, 0.2918], ["Te", "1a", 0.9202, 0.3569, 0.1475]], "relaxed_in": "r²SCAN+rVV10", "starting_structure": "a guess, made by putting other elements into another crystal's structure, and relaxing or resizing it with learned potentials"}, "ground_state": {"method": "r²SCAN+rVV10", "program": "dft", "energy_above_hull_meV_per_atom": 64}, "notes_on_the_results": {"notes": ["Another order lies about as low in the rougher runs, and the net moment is small, so the kind of order isn't decided.", "By their coarse meshes of k-points, the list's energies can be several meV off.", "Spins are opposed in all of the Fe1–Fe2 pairs at 2.82 Å.", "This is the lowest state found from 17 collinear starts. The list's distances and energies, per Fe, are from rougher runs with fewer k-points, on the structure relaxed from parallel spins. With the two compared states relaxed and with the full k-points, this state lies 76 meV per Fe below the state whose large Fe spins are parallel. The order that is lowest in the list ends 3.1 meV per Fe above this one. The list leaves out further states, from −44 up.", "The ground state's bands, in r²SCAN+rVV10, touch or overlap only slightly, and that functional can close a real gap.", "Spin–orbit coupling takes the ground state's density of states at the Fermi level from 0.15 to 0.26 per eV per atom."]}}